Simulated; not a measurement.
{"formula": "Sr6Ge2ON", "space_group": "P2_1/c", "property": "relaxed structure and formation energy", "method": {"name": "r²SCAN+rVV10", "program": "dft"}, "notes": ["A learned potential took the relaxation's first steps, and DFT finished it. No distortion of lower symmetry was looked for, except any that an order of spins or orbitals brings, so the crystal may be unstable against one.", "The hull is built from a list of measured and predicted phases of these elements, in the same method. Most of those were relaxed by a learned potential and then loosely by DFT, which in a few left the potential's cell as it was.", "The states at the Fermi level are averaged over about 0.1 eV.", "A label such as Sr1 counts that element's sites, in the structure's order.", "Our list of phases has no other structure of this formula, so none was compared."], "structure": {"cell": {"a": 7.181, "b": 7.164, "c": 12.415, "beta": 125.34}, "sites": [["Sr", "4e", 0.209, 0.0017, 0.2516], ["Sr", "4e", 0.2624, 0.7379, 0.0216], ["Sr", "4e", 0.2842, 0.2406, 0.0217], ["Ge", "4e", 0.2518, 0.0062, 0.75], ["O", "2a", 0, 0, 0], ["N", "2d", 0.5, 0, 0.5]], "relaxed_in": "r²SCAN+rVV10", "before_relaxation": {"source": "a calculated one from the Alexandria database", "space_group": "P2_1/c", "cell": {"a": 7.267, "b": 7.256, "c": 12.558, "beta": 125.33}, "sites": [["Sr", "4e", 0.2035, 0.0038, 0.2519], ["Sr", "4e", 0.2591, 0.7308, 0.0247], ["Sr", "4e", 0.2946, 0.2344, 0.0248], ["Ge", "4e", 0.2531, 0.0111, 0.7502], ["O", "2a", 0, 0, 0], ["N", "2d", 0.5, 0, 0.5]]}}, "values": {"formation_energy_eV_per_atom": -1.185, "energy_above_hull_meV_per_atom": 4, "cohesive_energy_eV_per_atom": 3.93, "band_gap_eV": 0.0, "states_at_fermi_level_per_eV_per_atom": 0.59, "unenhanced_sommerfeld_coefficient_mJ_per_K2_per_mol_of_atoms": 1.39, "density_g_per_cm3": 4.47, "volume_Å3_per_atom": 26.05, "magnetic_order": "none", "dimensions_of_bonding": 3, "is_polar": false, "nearest_neighbours_Å": {"Sr–N": 2.53, "Sr–O": 2.56, "Sr–Ge": 3.3}, "neighbours": {"Sr1": "1 N at 2.53 Å, 1 O at 2.57 Å (N–Sr–O 166°), 4 Ge at 3.30 to 3.88 Å and 8 Sr (4 at 3.58, 1 at 3.62 and 3 at 3.63 Å)", "Sr2": "1 N at 2.53 Å, 1 O at 2.56 Å (N–Sr–O 169°), 4 Ge at 3.37 to 3.84 Å and 8 Sr at 3.57 to 3.64 Å", "Sr3": "1 N at 2.53 Å, 1 O at 2.56 Å (N–Sr–O 169°), 4 Ge at 3.37 to 3.85 Å and 8 Sr at 3.57 to 3.64 Å", "Ge": "12 Sr at 3.30 to 3.88 Å", "O": "6 Sr (4 at 2.56 and 2 at 2.57 Å) [OSr₆ octahedron]", "N": "6 Sr at 2.53 Å [NSr₆ octahedron]"}, "lowest_mixture_of_other_formulas": [{"formula": "Sr3GeO", "space_group": "Pnma", "share_of_atoms": 0.5, "formation_energy_eV_per_atom": -1.638, "structure_is_from": "the Materials Project"}, {"formula": "Sr2Ge", "space_group": "Pnma", "share_of_atoms": 0.18, "formation_energy_eV_per_atom": -0.665, "structure_is_from": "the Materials Project"}, {"formula": "Sr2N", "space_group": "R-3m", "share_of_atoms": 0.18, "formation_energy_eV_per_atom": -0.724, "structure_is_from": "the Materials Project"}, {"formula": "Sr3Ge2N2", "space_group": "P2_1/m", "share_of_atoms": 0.14, "formation_energy_eV_per_atom": -0.855, "structure_is_from": "the Materials Project"}], "energy_above_that_mixture_meV_per_atom": 4}, "notes_on_the_results": {"notes": ["The formation energy is relative to fcc Sr (ferromagnetic in r²SCAN+rVV10, unlike the real metal; the moments lower that metal by about 8 meV per Sr atom), diamond Ge, O₂ molecules and N₂ molecules.", "No lower state came from starting with parallel or opposed spins."], "on_the_method": {"known_error": "On compounds with a large volume per atom in our tests, it missed measured formation enthalpies by 0.06 eV per atom and volumes by 1.7% on average. Its competing phases and elements may have used any of our builds. Put on one zero, their energies agreed within 0.13 meV per atom in nine of ten, but about one magnetic run in fifty ended in another state."}}, "run_times": {"relaxation_and_ground_state": ["The learned potential PET-MAD, first guess at the structure, which DFT may not use (20 atoms): 18 s on 4 vCPUs (AMD EPYC).", "r²SCAN+rVV10 single point, 10 runs: from 7 s (20 atoms, 72 k-points, light settings) to 52 s (40 atoms, 32 k-points, spin-polarised, light settings) on 16 vCPUs, summing to 4.4 min.", "r²SCAN+rVV10 relaxation, 3 runs (20 atoms): from 21 s (200 k-points, 3 steps) to 37 s (72 k-points, 6 steps) on 16 vCPUs, summing to 85 s.", "r²SCAN+rVV10 single point with band energies (20 atoms, 96 k-points, bands at 149 k-points): 41 s on 16 vCPUs (Intel Xeon).", "Together these used 1.7 vCPU-hours."]}}